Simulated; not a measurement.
{"film": "amorphous InGaZnO₄ (cooled at 3 K/ps)", "defect": "two H in an oxygen vacancy", "method": "Plane-wave PAW DFT in VASP 6.6.1, with the potentials In_d, Ga_d_GW, Zn, O and H, at 450 eV, in a periodic amorphous cell of about 72 metal atoms, made self-consistent at the one k-point (¼, ¼, ¼). Each run begins with a rough one in PBEsol, which in a charged cell gives a BRMIX warning, as it starts from neutral atoms. Every run is a single point at a structure that r²SCAN relaxed in our DFT code, in a cell that a learned potential had quenched. A defect's structure is a minimum from a search about one site. It needn't be the lowest there, nor its charge the stable one. The cell has one defect for about 100 O, and a uniform background cancels any charge. Its O are matched to the perfect film's by the least movement, which also names any vacant site, and a distance from the defect is from the nearest of that site and its H. r²SCAN and LAK are meta-GGAs, and HSE06 is a screened hybrid. A shift is a core electron's binding energy, as XPS sees it, less its element's mean in the perfect cell. An initial-state shift has no hole, and is that of the depth of r²SCAN's 1s level, for the metals too. A shift with the hole comes from the cost in total energy of taking an electron from one atom's O 1s, In 3d, Ga 2p or Zn 2p shell and out of the cell, while the valence electrons relax, without spin, and the atoms and the other core electrons are held. That cost less the 1s level's depth is set against its mean over eight O, or two atoms of that metal, drawn at random from the perfect cell, and the difference is added to the initial-state shift. A defect's cell is aligned with the perfect one on the levels of the half of the atoms that lie furthest from the defect. The atoms described are any hydroxyl's O, the nearest metal to any H on metal and, where electrons are trapped, the nearby metal or pair of metals whose spheres gain most s electrons in r²SCAN. Beside an H, those must also match the metals that hold the electrons in our DFT code. If that leaves no O or no metal, the most changed one is added, which is that within 4 Å whose 1s level the defect moves most, up or down. In, Ga and Zn count as bonded to O within 2.65, 2.35 and 2.5 Å, and to H within 2.45, 2.2 and 2.25, and H to O within 1.3.", "film's_making": "The film is modelled by 8 cubic, periodic and stoichiometric cells of 168 atoms, with no surface and no hydrogen of their own. A learned potential cooled each from a melt, at 3 K/ps from 1,900 to 700 K, at no pressure. r²SCAN relaxed the cells to zero pressure, though a cube keeps a shear stress of about 1 GPa, and aged them: it put a vacancy (neutral, and +2) or a proton at each O, or a hydride beside each metal atom, relaxed, undid that and relaxed again, and kept any form that was over 0.04 eV lower with no O–O or metal–metal bond. A wider search can still find lower ones. A sputtered or ALD film isn't made so, and its structure may differ.", "known_errors": "An initial-state shift can have the wrong sign beside a defect: in our first 450 or so defects, r²SCAN's hole added 0.4 to 1.0 eV at a hydroxyl, and took 0.3 to 1.0 eV from a metal with trapped electrons, 0.2 ± 0.1 from a hydride's metal and 0.1 ± 0.2 from an O beside a vacancy. Beside a charged defect that was alone, with no free carriers, the shifts would be roughly 0.2 eV higher for each positive charge and lower for each negative one, which can be 100% of them, and that isn't added. The few drawn atoms leave the zero of the shifts with a hole unsure by about 0.04 eV, or 8% of a shift of 0.5 eV. In five defects' cells, a cutoff of 600 eV or four k-points moved r²SCAN's shifts by at most 0.01 eV, or 2% of their mean size. Between gases, such shifts were within about 5% of those of PySCF with all electrons, though each metal had only two or three gases. No larger cell was tried, and no second code has repeated a film.", "lab_check": "Against hydroxyls' measured O 1s shifts in eight crystalline hydroxides and oxyhydroxides, r²SCAN's were 14% (0.16 eV) off on average, mostly too small, which passes our bar of 25%. LAK's and HSE06's were 12% off. In amorphous InGaZnO₄, ZnGa₂O₄ and ZnAl₂O₄, seven separations of O 1s from a metal's line, less the same in that metal's own oxide, were 92% (0.23 eV) off in r²SCAN, which misses that bar, though the sources themselves scatter by 0.1 to 0.3 eV. The shifts of metal–metal bonds in GaSe and InSe had the right sign and were 33% too small, but are too few for a test. No shift at a vacancy or a hydride was checked.", "series": "XPS shifts: pairs of H in oxygen vacancies in amorphous InGaZnO₄ (cooled at 3 K/ps)", "cell": {"name": "cell 2, site 92", "atoms_with_no_defect": "In24 Ga24 Zn24 O96", "side_Å": 12.95, "film's_density_g/cm³": 5.88}, "charge": "+2", "hydrogen_is": "one H on metal and a hydroxyl", "metals_about_the_vacant_site_in_the_perfect_film": "In2Zn", "atoms_within_4_Å_of_the_defect_or_described_below,_by_their_numbers_in_this_cell,_xyz_in_Å": "the vacant site: -0.10 0.77 -0.18; H 167: 0.00 0.00 0.00; H 168: -1.41 1.63 -2.64; O 149: -1.70 2.12 -3.44; In 23: -0.10 -0.95 -1.57; In 0: -1.22 0.36 1.49; O 147: 0.60 1.88 -1.81; Zn 56: -0.25 2.88 -0.14; In 16: -3.63 2.65 -2.53; O 83: 0.00 2.28 1.74; O 85: -3.58 0.59 -1.97; In 18: 0.41 2.99 -3.67; In 2: -1.50 0.45 -4.85; O 96: -1.22 -0.80 -3.23; O 139: -1.89 3.51 -0.93; O 142: -2.51 -0.82 0.20; O 115: 0.30 -0.28 2.80; O 86: 1.90 -1.06 -1.91; Ga 25: 2.29 2.21 -1.11; O 113: 0.36 1.54 -5.09; O 155: -0.90 -2.81 -0.82; O 87: -2.84 1.73 0.98; O 107: 3.05 0.91 0.06; Ga 45: 2.99 -0.96 -0.45; Zn 64: -3.10 -1.17 -2.85; Zn 48: 1.38 1.33 2.79; Zn 49: 1.45 -1.73 2.58; O 72: 1.62 3.76 -0.20; O 109: 2.63 -2.03 0.96; Ga 28: -2.29 -2.64 0.40; O 108: -0.13 4.90 -3.02; Ga 44: -3.73 0.53 -0.17; O 130: -3.43 4.65 -3.18; O 145: -3.52 -0.57 -4.81; O 153: -4.92 2.02 -4.11; In 15: -1.97 5.40 -1.90", "atoms": [{"line": "O 1s of atom 149", "is": "a hydroxyl's O", "neighbours_(and_how_many_O_each_metal_has)": "In at 2.19 Å (5 O), In at 2.19 Å (6 O), In at 2.30 Å (5 O); H at 0.974 Å", "from_the_defect_Å": 0.97, "in_the_perfect_film": "In at 2.06 Å (6 O), In at 2.07 Å (5 O), In at 2.09 Å (5 O)", "moved_from_there_Å": 0.2, "initial-state_shift_in_r²SCAN_eV": 1.02, "of_which_the_change_from_the_perfect_film_eV": 1.72, "shift_with_the_hole_eV": {"r²SCAN": 1.74, "LAK": 1.88, "HSE06": 1.76}}, {"line": "In 3d of atom 23", "is": "the nearest metal to an H on metal", "neighbours": "O at 2.01, 2.03 and 2.16 Å; H at 1.84 Å; nearest metal Zn at 3.27 Å", "from_the_defect_Å": 1.84, "in_the_perfect_film": "O at 2.01, 2.03, 2.06 and 2.12 Å; nearest metal Ga at 3.32 Å", "moved_from_there_Å": 1.12, "initial-state_shift_in_r²SCAN_eV": 0.59, "of_which_the_change_from_the_perfect_film_eV": 0.65, "shift_with_the_hole_eV": {"r²SCAN": 0.4, "LAK": 0.39, "HSE06": 0.42}}], "other_atoms_within_4_Å": {"columns": "the atom (and its neighbours), its distance from the defect in Å, its initial-state shift in r²SCAN, and the change in that from the perfect film, in eV", "rows": ["In 0 (5 O and 1 H, was 6 O) 1.96 0.65 0.56", "O 147 (InGaZn, was In2Ga) 2.09 0.17 0.29", "Zn 56 (4 O) 2.12 0.57 0.67", "In 16 (6 O) 2.44 0.04 0.40", "O 83 (In2Zn2) 2.45 0.35 0.65", "O 85 (InGaZn) 2.49 -0.19 0.14", "In 18 (5 O) 2.50 0.64 0.70", "In 2 (5 O) 2.50 0.52 0.60", "O 96 (In2Zn) 2.51 -0.06 0.08", "O 139 (In3Zn) 2.59 -0.16 0.17", "O 142 (InGa2) 2.65 0.15 0.23", "O 115 (In2Zn2) 2.83 0.36 0.01", "O 86 (In2Ga) 2.89 -0.03 0.18", "Ga 25 (4 O) 2.95 0.50 0.28", "O 113 (In2Ga) 3.02 0.05 0.46", "O 155 (In2Ga, was InGaZn) 3.06 0.28 0.38", "O 87 (In3Ga) 3.13 0.49 0.24", "O 107 (Ga3) 3.16 1.17 0.17", "Ga 45 (4 O) 3.17 0.08 0.08", "Zn 64 (4 O) 3.28 -0.11 0.02", "Zn 48 (4 O) 3.36 0.50 0.14", "Zn 49 (4 O) 3.43 -0.17 -0.23", "O 72 (GaZn3) 3.45 0.65 -0.06", "O 109 (GaZn3) 3.46 0.20 -0.10", "Ga 28 (4 O) 3.52 0.04 0.27", "O 108 (In3Zn) 3.53 0.20 0.07", "Ga 44 (4 O) 3.56 -0.04 0.11", "O 130 (In2Ga) 3.66 0.03 0.21", "O 145 (InGaZn2) 3.73 0.19 0.06", "O 153 (InGa2) 3.82 0.56 0.11", "In 15 (6 O) 3.88 -0.03 0.09"]}, "initial-state_shifts_in_r²SCAN_of_the_cell's_94_O_other_than_a_hydroxyl's": {"mean_change_from_the_perfect_film_of_the_18_within_4_Å_eV": 0.18, "greatest_eV": {"here": 1.17, "at_the_same_sites_in_the_perfect_film": 0.99}, "number_over_+0.8_eV": {"here": 3, "at_the_same_sites_in_the_perfect_film": 5}}, "rough_addition_to_the_shifts_beside_the_defect_if_it_were_alone,_with_no_background_or_free_carriers,_as_a_point_charge_in_the_film's_calculated_static_permittivity_eV": 0.41, "mean_seconds_for_one_hole_on_16_vCPUs,_with_the_last_two_starting_from_r²SCAN's_orbitals": {"the start in PBEsol": 264, "r²SCAN": 450, "LAK": 522, "HSE06": 3142}, "run_times": ["r²SCAN ground state, with core levels and field gradients, in VASP, 2 runs (168 to 169 atoms): 440 to 777 s each on 16 vCPUs (AMD EPYC, Intel Xeon).", "single points with a core hole in r²SCAN, then LAK, then HSE06, in VASP, 2 runs (169 atoms): 3,674 to 5,084 s each on 16 vCPUs (AMD EPYC, Intel Xeon).", "LAK ground state, with core levels and field gradients, in VASP (169 atoms): 1,158 s on 16 vCPUs (AMD EPYC).", "HSE06 ground state, with core levels and field gradients, in VASP (169 atoms): 3,070 s on 16 vCPUs (Intel Xeon)."]}